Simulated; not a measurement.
{"formula": "KCdAs", "space_group": "P4/nmm", "property": "electric field gradients and quadrupole couplings", "method": {"name": "r²SCAN+rVV10", "program": "dft", "known_error": "In our tests on 74 crystals, 83 quadrupole couplings of various elements lay typically 10% from the measured ones, and within 25% four times in five, though small ones can be far off."}, "notes": ["The gradients are for atoms at rest. Vzz is the tensor's principal value of largest size. A coupling is the size of eQVzz/h, for the isotope's tabulated quadrupole moment Q (Stone, IAEA, INDC(NDS)-0833, 2021)."], "caution": "The crystal's structure or ground state is in some doubt; see the notes after the results.", "structure": {"origin_choice": 2, "cell": {"a": 4.538, "c": 7.852}, "sites": [["K", "2c", 0.25, 0.25, 0.3506], ["Cd", "2a", 0.75, 0.25, 0], ["As", "2c", 0.25, 0.25, 0.7919]], "relaxed_in": "r²SCAN+rVV10", "starting_structure": "a calculated one from the Materials Project"}, "values": {"sites": {"K": {"Vzz_1e21_V_per_m2": 0.27, "asymmetry": 0.0, "isotope": "39K", "quadrupole_coupling_size_MHz": 0.395, "highest_NQR_line_MHz": 0.197}, "Cd": {"Vzz_1e21_V_per_m2": -0.67, "asymmetry": 0.0}, "As": {"Vzz_1e21_V_per_m2": 1.57, "asymmetry": 0.0, "Vzz_axis": "along c", "isotope": "75As", "quadrupole_coupling_size_MHz": 11.8, "highest_NQR_line_MHz": 5.92}}}, "ground_state": {"method": "r²SCAN+rVV10", "program": "dft", "energy_above_hull_meV_per_atom": 0, "magnetic_order": "none"}, "notes_on_the_results": {"notes": ["By Löwdin's projections, As's p orbital along the axis of Vzz holds 1.56 electrons, and the two across it 1.57 each on average. These counts move charge from anions to cations, so they compare only between sites with like neighbours, and to about 0.03 electron. In our tests an imbalance of under 0.2 electron followed the gradient poorly.", "The remaining notes are on the crystal's structure and ground state.", "At its size, the gap in r²SCAN+rVV10 is typically 20 to 40% too narrow, by our tests, and can be under half the real one."]}, "run_times": {"this_property": ["r²SCAN+rVV10 single point with electric field gradients (6 atoms, 216 k-points): 6 s on 4 vCPUs (AMD EPYC).", "r²SCAN+rVV10 single point (6 atoms, 216 k-points): 10 s on 4 vCPUs (AMD EPYC).", "Together these used 64 vCPU-seconds."]}}